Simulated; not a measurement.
{"formula": "Gd2O3", "space_group": "Ia-3", "property": "magnetic order and moments", "units": {"net spin moment": "μB per formula unit", "spin moment of Gd": "μB"}, "notes": ["An atom's calculated moment is the spin within a sphere whose radius is about 0.4 of its shortest bond. That isn't what is measured: in an ionic crystal it leaves out part of the ion's spin, a tenth in one test. So no difference from a measured moment is worked out.", "The measured volume is a single paper's, mostly at room temperature, and other papers' can differ from it by 1 or 2%.", "A ground state's magnetic order is among collinear orders.", "A ground state's net spin moment is of the spins alone.", "A ground state's spin moment of Gd is of the spin within an atomic sphere.", "A hybrid's magnetic order is among a few collinear orders from r²SCAN's search.", "The starting structure is a measured one from the Crystallography Open Database, with 40 atoms in the primitive cell.", "Each ground state has the lowest of a few collinear magnetic orders, which needn't be the real crystal's.", "A method without structure_from relaxed the crystal itself. Its time sums all of its runs on this crystal, with any search of magnetic orders. A method with structure_from starts from that ground state, whose runs its time leaves out, and so does one with relaxed_again_from, which then relaxes the crystal by its own method. Runs on elements and free atoms, which many crystals share, are mostly left out too. Machines differ, so like runs' times can differ severalfold. K-points are counted before symmetry."], "calculated": {"the local density approximation": [{"method": "LDA", "program": "our DFT code", "values": {"magnetic order": "ferrimagnetic", "net spin moment": 0.0, "spin moment of Gd": 6.76}, "volume_above_measured_percent": -5.2, "vCPU_hours": 7.0, "longest_run": "Our DFT code, LDA single point with band energies (40 atoms, 4×4×4 k-mesh, bands at 65 k-points, spin-polarised): 2.9 min on 16 vCPUs (Intel Xeon)"}], "GGAs": [{"method": "AM05", "program": "VASP 6.6.1", "values": {"magnetic order": "ferrimagnetic", "net spin moment": 0.0, "spin moment of Gd": 6.78}, "volume_above_measured_percent": -2.0}, {"method": "BLYP", "program": "our DFT code", "qualified_as": {"magnetic order": "undecided"}, "values": {"magnetic order": "ferrimagnetic", "net spin moment": 0.0, "spin moment of Gd": 6.8}, "volume_above_measured_percent": 4.3, "vCPU_hours": 6.7, "longest_run": "Our DFT code, BLYP single point with band energies (40 atoms, 4×4×4 k-mesh, bands at 65 k-points, spin-polarised): 2.2 min on 16 vCPUs (AMD EPYC)"}, {"method": "PBE", "program": "VASP 6.6.1", "values": {"magnetic order": "ferrimagnetic", "net spin moment": 0.0, "spin moment of Gd": 6.79}, "volume_above_measured_percent": 1.3}, {"method": "PBE", "program": "our DFT code", "qualified_as": {"magnetic order": "undecided"}, "values": {"magnetic order": "ferrimagnetic", "net spin moment": 0.0, "spin moment of Gd": 6.79}, "volume_above_measured_percent": 1.2, "vCPU_hours": 5.9, "longest_run": "Our DFT code, PBE single point (40 atoms, 3×3×3 k-mesh, spin-polarised, light settings): 89 s on 16 vCPUs (Intel Xeon)"}, {"method": "PBEsol", "program": "our DFT code", "qualified_as": {"magnetic order": "undecided"}, "values": {"magnetic order": "ferrimagnetic", "net spin moment": 0.0, "spin moment of Gd": 6.78}, "volume_above_measured_percent": -2.5, "vCPU_hours": 6.9, "longest_run": "Our DFT code, PBEsol single point (40 atoms, 3×3×3 k-mesh, spin-polarised, light settings): 2.2 min on 4 vCPUs (Intel Xeon)"}, {"method": "PBEsol", "program": "VASP 6.6.1", "values": {"magnetic order": "ferrimagnetic", "net spin moment": 0.0, "spin moment of Gd": 6.78}, "volume_above_measured_percent": -2.4}, {"method": "revPBE", "program": "our DFT code", "qualified_as": {"magnetic order": "undecided"}, "values": {"magnetic order": "ferrimagnetic", "net spin moment": 0.0, "spin moment of Gd": 6.8}, "volume_above_measured_percent": 3.1, "vCPU_hours": 6.8, "longest_run": "Our DFT code, revPBE single point (40 atoms, 3×3×3 k-mesh, spin-polarised, light settings): 1.9 min on 16 vCPUs (AMD EPYC)"}, {"method": "RPBE", "program": "our DFT code", "qualified_as": {"magnetic order": "undecided"}, "values": {"magnetic order": "ferrimagnetic", "net spin moment": 0.0, "spin moment of Gd": 6.81}, "volume_above_measured_percent": 3.9, "vCPU_hours": 7.6, "longest_run": "Our DFT code, RPBE single point with band energies (40 atoms, 4×4×4 k-mesh, bands at 65 k-points, spin-polarised): 3.5 min on 16 vCPUs (AMD EPYC)"}], "GGAs with dispersion forces": [{"method": "BEEF-vdW", "program": "VASP 6.6.1", "values": {"magnetic order": "ferrimagnetic", "net spin moment": 0.0, "spin moment of Gd": 6.82}, "volume_above_measured_percent": 3.1}, {"method": "optB86b-vdW", "program": "VASP 6.6.1", "values": {"magnetic order": "ferrimagnetic", "net spin moment": 0.0, "spin moment of Gd": 6.79}, "volume_above_measured_percent": -0.6}, {"method": "optB88-vdW", "program": "VASP 6.6.1", "values": {"magnetic order": "ferrimagnetic", "net spin moment": 0.0, "spin moment of Gd": 6.8}, "volume_above_measured_percent": 0.4}, {"method": "PBE+D3", "program": "our DFT code", "qualified_as": {"magnetic order": "undecided"}, "values": {"magnetic order": "ferrimagnetic", "net spin moment": 0.0, "spin moment of Gd": 6.79}, "volume_above_measured_percent": -0.9, "vCPU_hours": 6.4, "longest_run": "Our DFT code, PBE+D3 single point (40 atoms, 3×3×3 k-mesh, spin-polarised, light settings): 1.7 min on 16 vCPUs (AMD EPYC)"}, {"method": "rev-vdW-DF2", "program": "VASP 6.6.1", "values": {"magnetic order": "ferrimagnetic", "net spin moment": 0.0, "spin moment of Gd": 6.79}, "volume_above_measured_percent": -0.3}, {"method": "revPBE+D3", "program": "our DFT code", "qualified_as": {"magnetic order": "undecided"}, "values": {"magnetic order": "ferrimagnetic", "net spin moment": 0.0, "spin moment of Gd": 6.79}, "volume_above_measured_percent": -0.8, "vCPU_hours": 6.3, "longest_run": "Our DFT code, revPBE+D3 single point with band energies (40 atoms, 4×4×4 k-mesh, bands at 65 k-points, spin-polarised): 1.8 min on 16 vCPUs (AMD EPYC)"}, {"method": "rVV10", "program": "VASP 6.6.1", "values": {"magnetic order": "ferrimagnetic", "net spin moment": 0.0, "spin moment of Gd": 6.79}, "volume_above_measured_percent": 2.2}, {"method": "vdW-DF-cx", "program": "VASP 6.6.1", "values": {"magnetic order": "ferrimagnetic", "net spin moment": 0.0, "spin moment of Gd": 6.79}, "volume_above_measured_percent": -1.5}, {"method": "vdW-DF2", "program": "VASP 6.6.1", "values": {"magnetic order": "ferrimagnetic", "net spin moment": 0.0, "spin moment of Gd": 6.81}, "volume_above_measured_percent": 6.6}, {"method": "vdW-DF3-opt2", "program": "VASP 6.6.1", "values": {"magnetic order": "ferrimagnetic", "net spin moment": 0.0, "spin moment of Gd": 6.79}, "volume_above_measured_percent": -0.7}], "meta-GGAs": [{"method": "LAK", "program": "VASP 6.6.1", "values": {"magnetic order": "ferrimagnetic", "net spin moment": 0.0, "spin moment of Gd": 6.92}, "volume_above_measured_percent": 2.6}, {"method": "r²SCAN", "program": "our DFT code", "qualified_as": {"magnetic order": "undecided"}, "values": {"magnetic order": "ferrimagnetic", "net spin moment": 0.0, "spin moment of Gd": 6.86}, "volume_above_measured_percent": -0.3, "vCPU_hours": 6.4, "longest_run": "Our DFT code, r²SCAN single point (40 atoms, 3×3×3 k-mesh, spin-polarised, light settings): 2.6 min on 16 vCPUs (Intel Xeon)"}, {"method": "r²SCAN", "program": "VASP 6.6.1", "values": {"magnetic order": "ferrimagnetic", "net spin moment": 0.0, "spin moment of Gd": 6.86}, "volume_above_measured_percent": -0.3}, {"method": "r²SCAN+D3", "program": "our DFT code", "qualified_as": {"magnetic order": "undecided"}, "values": {"magnetic order": "ferrimagnetic", "net spin moment": 0.0, "spin moment of Gd": 6.86}, "volume_above_measured_percent": -1.2, "vCPU_hours": 8.3, "longest_run": "Our DFT code, r²SCAN+D3 single point (40 atoms, 4×4×4 k-mesh, spin-polarised): 3.6 min on 16 vCPUs (Intel Xeon)"}, {"method": "r²SCAN+D4", "program": "our DFT code", "qualified_as": {"magnetic order": "undecided"}, "values": {"magnetic order": "ferrimagnetic", "net spin moment": 0.0, "spin moment of Gd": 6.86}, "volume_above_measured_percent": -1.0, "vCPU_hours": 7.5, "longest_run": "Our DFT code, r²SCAN+D4 single point (40 atoms, 3×3×3 k-mesh, spin-polarised, light settings): 2.1 min on 16 vCPUs (Intel Xeon)"}, {"method": "r²SCAN+rVV10", "program": "our DFT code", "qualified_as": {"magnetic order": "undecided"}, "values": {"magnetic order": "ferrimagnetic", "net spin moment": 0.0, "spin moment of Gd": 6.86}, "volume_above_measured_percent": -1.2, "vCPU_hours": 8.6, "longest_run": "Our DFT code, r²SCAN+rVV10 single point (40 atoms, 3×3×3 k-mesh, spin-polarised, light settings): 2.6 min on 16 vCPUs (Intel Xeon)"}], "hybrid functionals": [{"method": "B3LYP", "program": "our DFT code", "qualified_as": {"magnetic order": "undecided"}, "values": {"magnetic order": "ferrimagnetic", "net spin moment": 0.0, "spin moment of Gd": 6.87}, "volume_above_measured_percent": 2.4, "vCPU_hours": 17, "longest_run": "Our DFT code, B3LYP single point (40 atoms, 2×2×2 k-mesh, spin-polarised): 6.8 min on 32 vCPUs (AMD EPYC)"}, {"method": "HSE06", "program": "our DFT code", "qualified_as": {"magnetic order": "undecided"}, "values": {"magnetic order": "ferrimagnetic", "net spin moment": 0.0, "spin moment of Gd": 6.88}, "volume_above_measured_percent": -0.2, "vCPU_hours": 16, "longest_run": "Our DFT code, HSE06 single point (40 atoms, 2×2×2 k-mesh, spin-polarised): 8.7 min on 32 vCPUs (Intel Xeon)"}, {"method": "HSE06+D3", "program": "our DFT code", "qualified_as": {"magnetic order": "undecided"}, "values": {"magnetic order": "ferrimagnetic", "net spin moment": 0.0, "spin moment of Gd": 6.87}, "volume_above_measured_percent": -2.9, "vCPU_hours": 18, "longest_run": "Our DFT code, HSE06+D3 single point (40 atoms, 2×2×2 k-mesh, spin-polarised): 4.8 min on 32 vCPUs (AMD EPYC)"}, {"method": "HSEsol", "program": "our DFT code", "qualified_as": {"magnetic order": "undecided"}, "values": {"magnetic order": "ferrimagnetic", "net spin moment": 0.0, "spin moment of Gd": 6.87}, "volume_above_measured_percent": -2.6, "vCPU_hours": 29, "longest_run": "Our DFT code, HSEsol relaxation (40 atoms, 2×2×2 k-mesh, spin-polarised, 7 steps): 16 min on 32 vCPUs (AMD EPYC)"}, {"method": "PBE0", "program": "our DFT code", "qualified_as": {"magnetic order": "undecided"}, "values": {"magnetic order": "ferrimagnetic", "net spin moment": 0.0, "spin moment of Gd": 6.88}, "volume_above_measured_percent": -0.2, "vCPU_hours": 15, "longest_run": "Our DFT code, PBE0 single point (40 atoms, 2×2×2 k-mesh, spin-polarised): 5.2 min on 32 vCPUs (AMD EPYC)"}, {"method": "r²SCAN0", "program": "our DFT code", "qualified_as": {"magnetic order": "undecided"}, "values": {"magnetic order": "ferrimagnetic", "net spin moment": 0.0, "spin moment of Gd": 6.9}, "volume_above_measured_percent": -0.7, "vCPU_hours": 15, "longest_run": "Our DFT code, r²SCAN0 single point (40 atoms, 2×2×2 k-mesh, spin-polarised): 4.3 min on 32 vCPUs (AMD EPYC)"}, {"method": "r²SCANh", "program": "our DFT code", "qualified_as": {"magnetic order": "undecided"}, "values": {"magnetic order": "ferrimagnetic", "net spin moment": 0.0, "spin moment of Gd": 6.88}, "volume_above_measured_percent": -0.5, "vCPU_hours": 14, "longest_run": "Our DFT code, r²SCANh single point (40 atoms, 2×2×2 k-mesh, spin-polarised): 5.5 min on 32 vCPUs (AMD EPYC)"}]}, "without_a_value": [{"methods": ["r²SCAN in ABINIT"], "why": "It gave no result. Our own script stopped ABINIT's run of band energies, because its log had been silent for 30 minutes. But ABINIT logs only the first k-point of such a run, so it was probably still working. That is listed as an error, though the stop was ours."}, {"methods": ["SCAN in VASP"], "why": "Our set-up doesn't run it."}, {"methods": ["revTPSS in VASP"], "why": "Our set-up doesn't run it."}, {"methods": ["MS2 in VASP"], "why": "Our set-up doesn't run it."}, {"methods": ["r²SCAN-L in VASP"], "why": "Our set-up doesn't run it."}, {"methods": ["OFR2 in VASP"], "why": "Our set-up doesn't run it."}, {"methods": ["linear response for U and V", "linear response for U and V in r²SCAN"], "why": "Our set-up doesn't run it: Linear response is set up here to give a U to the d shells of Sc to Cu, Y to Ag and Hf to Au, and this crystal has none of those."}]}